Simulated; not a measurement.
{"step": "O–H → H on another O, sought towards the channel's middle, in a cell of charge +1", "site": "one of the stack's own O atoms", "place": "4.2 Å into the amorphous In₂O₃ from interface 2, amorphous In₂O₃ over amorphous HfO₂", "stack": "amorphous HfO₂ on amorphous In₂O₃", "series": ["a proton's hop in amorphous In₂O₃, towards the channel's middle, in a stack of amorphous HfO₂ on amorphous In₂O₃, by its depth at interface 2, amorphous In₂O₃ over amorphous HfO₂"], "model": "The clean cell has 250 atoms and is 11.0 × 11.0 Å in the plane. It repeats 14 Å of amorphous In₂O₃ and 12 Å of amorphous HfO₂, with no vacuum. The periodic stack has 14 Å of amorphous In₂O₃ and 12 Å of amorphous HfO₂, with two abrupt interfaces and no hydrogen. Both glasses were melted and quenched together, with walls to keep their cations from mixing, on the learned potential NEP89, and then annealed on the learned potential PET-MAD, while a restraint kept the layers from polarising along the normal. This one was chosen from 8 that r²SCAN relaxed, by their energies, gaps, built-in fields and odd coordinations. r²SCAN aged it by keeping whichever of 420 local disturbances lowered it without ordering the glass further, and relaxed its atoms and its period at a fixed area. It is one model of many possible local structures.", "method": "Plane-wave PAW DFT in our DFT code, with waves that fade out about a cutoff of 510 eV and end at 561, the one k-point (¼, ¼, ¼) and 0.01 eV of Gaussian smearing. A model of springs sketched routes for this step, with its possible partners and the sides from which they meet. A learned potential followed those, and proposed 3 routes. The meta-GGA r²SCAN took a single point at each one's top, and relaxed the ends of each, with all atoms free in a fixed lattice. It ran a climbing-image nudged elastic band of five inner images on 3 of them, and the one with about the lowest top is given, with a preference for the named bonds and for low ends. The screened hybrid HSE06 then relaxed that route's ends and band again. The values in the double range-separated hybrid HISS are single points on HSE06's structures. A charge's periodic images are removed by this study's own solution of Komsa and Pasquarello's model for layered dielectrics. A band edge is the bulk's in the same functional, lined up by the potential in its layer. Every functional's start, top and end were solved with a search for lower electronic states. This is one step at one site of one model, and another mechanism can be lower. The energies have no vibrations, tunnelling or temperature.", "known_errors": "Against 10 measured activation energies of H₂'s reaction with dangling bonds and of the H's loss, with zero-point terms, HSE06 was 0.35 eV off on average (16% of their size). That missed our marks, but beat predicting no change between like cases. The others' mean misses were: HISS 0.36 eV (17%), r²SCAN 0.39 eV (18%). At the Si and Ge of a channel, its barriers counted from H₂ in the gas were on average 0.33 eV too low (21%), and its energies to free an H atom 0.48 eV too high (18%). Some of the measured barriers count from H₂ dissolved in the oxide, which could move that first error by 0.1 eV (6%) either way. Those are all in Si, SiGe, SiC or SiO₂, and no other material's, passivant's or step's energy was checked. In 162 cases drawn at random, a wider search from another seed found a top over 0.1 eV lower in r²SCAN for 11, by up to 1.05 eV (65% of its barrier). In 124 cases, VASP's r²SCAN barrier on the same structures differed by 0.01 eV on average (0.9%).", "notes": ["In HSE06 and r²SCAN the program warned that an end may lie above its minimum, which would make the barrier from it too low.", "In HSE06 and r²SCAN an atom over 5 Å away moves by over 0.4 Å between the ends, so the energies may include a change in the stack itself.", "In r²SCAN the path dips at least 0.06 eV under its end on that side of the top, so the barrier from that dip is higher.", "In r²SCAN another route's start, with the reactants placed otherwise, lies 0.28 eV under this one's, so the barrier from there is that much higher.", "The two paths differ in whether In33–O80 and In48–O57 change, so some of the functionals' spread may come from that."], "conventions": "The reaction energy is the end's less the start's. Each is this route's own local minimum, with the reactants or the products side by side, and their lowest form can lie well under it. Atoms keep their numbers in the clean stack, but for added ones and the site's own H, which follow those, and z runs across the layers. Each near atom is given in one periodic image, so a bond may cross the cell's edge. An IAO charge is an atom's charge in our DFT code's intrinsic atomic orbitals. This thin cell's gap is wider than the bulk's, so it can hold a carrier on atoms that it would leave in a thick layer.", "bonds_in_HSE06": {"broken": ["In19–O74", "In33–O80", "In39–O125", "In51–O83", "O213–H251"], "formed": ["In19–O213", "In37–O80", "In51–O61", "O125–H251"]}, "barrier_eV": {"HSE06": 0.43, "HISS": 0.43, "r²SCAN": 0.5}, "reverse_barrier_eV": {"HSE06": 0.5, "HISS": 0.47, "r²SCAN": 0.6}, "reaction_energy_eV": {"HSE06": -0.07, "HISS": -0.04, "r²SCAN": -0.09}, "agreement_of_the_functionals": {"spread_of_the_barrier": "0.07 eV, or 16% of HSE06's barrier", "all_give_the_reaction_energy_one_sign": true}, "paths": {"HSE06": {"distance_along_it_angstrom": [0.0, 1.49, 3.08, 4.31, 5.55, 6.91, 8.18], "uncorrected_energy_eV": [0.0, 0.06, 0.47, 0.37, 0.16, -0.03, 0.0], "lengths_angstrom": {"In19–O74": [2.4, 2.4, 2.62, 3.15, 3.4, 3.44, 3.48], "In19–O213": [3.16, 3.19, 3.23, 2.78, 2.34, 2.21, 2.18], "In33–O80": [2.46, 2.84, 3.05, 3.07, 3.11, 2.96, 2.96], "In37–O80": [2.79, 2.47, 2.34, 2.34, 2.33, 2.36, 2.31], "In39–O125": [2.23, 2.18, 2.11, 2.22, 2.6, 3.04, 3.02], "In51–O61": [3.09, 3.12, 3.14, 3.08, 2.98, 2.31, 2.32], "In51–O83": [2.31, 2.31, 2.24, 2.26, 2.34, 2.86, 2.83], "O125–H251": [2.96, 2.94, 1.24, 0.97, 0.97, 0.97, 0.97], "O213–H251": [0.97, 0.97, 1.14, 1.84, 2.59, 2.84, 2.82]}}, "r²SCAN": {"distance_along_it_angstrom": [0.0, 1.35, 2.91, 4.11, 5.41, 6.6, 7.77], "uncorrected_energy_eV": [0.0, 0.0, 0.53, 0.4, 0.07, -0.1, -0.03], "lengths_angstrom": {"In19–O74": [2.42, 2.4, 2.63, 3.19, 3.44, 3.49, 3.57], "In19–O213": [3.14, 3.18, 3.18, 2.72, 2.3, 2.22, 2.2], "In37–O80": [2.68, 2.5, 2.37, 2.37, 2.37, 2.4, 2.34], "In39–O125": [2.24, 2.21, 2.13, 2.25, 2.7, 3.08, 3.03], "In48–O57": [2.92, 2.43, 2.2, 2.24, 2.36, 2.35, 2.45], "In51–O61": [3.13, 3.15, 3.15, 3.09, 2.95, 2.31, 2.32], "In51–O83": [2.32, 2.32, 2.26, 2.29, 2.4, 2.87, 2.84], "O125–H251": [2.97, 2.95, 1.24, 0.98, 0.97, 0.97, 0.98], "O213–H251": [0.98, 0.97, 1.16, 1.83, 2.62, 2.82, 2.83]}}}, "hydrogen's_vibrations_in_r²SCAN": {"moving_atoms_with_all_others_held": ["H251"], "harmonic_modes_per_cm": {"start": [789, 969, 3338], "top": ["429i", 1360, 1534], "end": [787, 977, 3373]}, "zero_point_energy_to_add_eV": {"barrier": {"H": -0.136, "D": -0.097}, "reverse_barrier": {"H": -0.139, "D": -0.098}, "reaction_energy": {"H": 0.003, "D": 0.002}}}, "rates": {"about": "Estimates as (kT/h) exp(−barrier/kT), with any zero-point term above, and with no entropy or tunnelling. They are for atoms that already lie as at that end, so the supply of a reactant isn't in them. A barrier under 0.15 eV has none, nor has a path with no top between its ends, or an end that is held or that lies over a dip. The isotope ratio is from the harmonic partition functions of the modes above. An error of 0.1 eV is a factor of 18 at 125 °C, and of 6 at 400 °C.", "forward at 125 °C": {"log10_per_second": {"HSE06": 9.2, "HISS": 9.2, "r²SCAN": 8.3}, "spread_in_decades": 0.9, "rate_over_that_with_D_for_every_moving_H": 3.5}, "forward at 400 °C": {"log10_per_second": {"HSE06": 10.9, "HISS": 10.9, "r²SCAN": 10.4}, "spread_in_decades": 0.5, "rate_over_that_with_D_for_every_moving_H": 2.3}, "reverse at 125 °C": {"log10_per_second": {"HSE06": 8.3, "HISS": 8.7, "r²SCAN": 7.1}, "spread_in_decades": 1.6, "rate_over_that_with_D_for_every_moving_H": 3.6}, "reverse at 400 °C": {"log10_per_second": {"HSE06": 10.4, "HISS": 10.7, "r²SCAN": 9.7}, "spread_in_decades": 1.0, "rate_over_that_with_D_for_every_moving_H": 2.3}}, "electrons_in_HSE06": {"gap of amorphous In₂O₃, eV": 2.04, "start": {"iao_charges": {"H251": 0.38, "O125": -0.82, "O213": -0.73}}, "top": {"iao_charges": {"H251": 0.35, "O125": -0.81, "O213": -0.8}}, "end": {"iao_charges": {"H251": 0.35, "O125": -0.76, "O213": -0.8}}}, "ends_in_HSE06": {"start": [{"atom": "H251", "bonds_angstrom": {"O213": 0.974}}, {"atom": "O125", "bonds_angstrom": {"In19": 2.166, "In27": 2.195, "In48": 2.209, "In39": 2.229}, "bond_angles_degrees": [96.0, 96.6, 98.2, 98.8, 134.2, 141.3]}, {"atom": "O213", "bonds_angstrom": {"H251": 0.974, "In9": 2.198, "In27": 2.247, "In45": 2.255}, "bond_angles_degrees": [99.1, 99.5, 104.5, 113.9, 118.2, 118.4]}], "end": [{"atom": "H251", "bonds_angstrom": {"O125": 0.973}}, {"atom": "O125", "bonds_angstrom": {"H251": 0.973, "In27": 2.21, "In48": 2.317, "In19": 2.39}, "bond_angles_degrees": [79.3, 87.0, 97.2, 103.5, 106.9, 167.3]}, {"atom": "O213", "bonds_angstrom": {"In19": 2.18, "In27": 2.199, "In45": 2.208, "In9": 2.271}, "bond_angles_degrees": [92.7, 93.2, 94.5, 104.0, 128.8, 133.5]}]}, "near_atoms_in_HSE06_angstrom": {"start": {"H251": [0.66, 0.27, -0.97], "O213": [0.55, -0.65, -0.69], "O125": [-1.72, 0.52, 0.78], "In27": [-1.52, -1.41, -0.25], "In19": [-1.4, 1.82, -0.93], "In45": [1.8, -1.4, 1.03], "O209": [-1.98, -0.09, -1.9], "O117": [1.13, 0.11, 2.36], "In39": [-0.44, 1.66, 2.21], "O101": [0.77, 2.34, -1.28], "In9": [1.14, -2.11, -2.22], "O66": [-1.31, -2.53, 1.5], "O58": [-1.04, 3.16, 0.67], "O71": [1.3, -3.04, -0.2], "O73": [3.37, -0.12, 0.51], "O97": [-1.5, -0.06, 3.31], "O211": [2.44, -0.53, -2.8], "In35": [3.52, 0.73, -1.49], "In20": [-0.14, -1.49, 3.72], "O122": [-3.63, -1.66, -0.23], "In28": [-4.0, 0.13, -1.38], "O74": [-3.77, 2.23, -1.01], "In48": [-3.29, -0.13, 2.18], "In33": [1.13, 3.18, -3.22], "O67": [-4.8, 0.33, 0.77], "In37": [3.25, -4.07, -0.24], "In51": [2.54, 4.24, 3.04], "O80": [2.28, 4.81, -1.78], "O83": [1.91, -5.41, 1.27], "O61": [3.55, 4.89, 5.9]}, "top, those over 0.1 Å from the start": {"H251": [0.0, 0.0, 0.0], "O213": [0.58, -0.83, -0.53], "O125": [-0.97, 0.53, 0.57], "In19": [-1.15, 1.85, -1.05], "In45": [1.89, -1.46, 1.05], "O209": [-1.78, -0.09, -1.94], "O117": [1.28, 0.06, 2.46], "In39": [-0.27, 1.69, 2.19], "O101": [0.88, 2.62, -1.47], "In9": [1.18, -2.13, -2.08], "O58": [-0.94, 3.17, 0.62], "O71": [1.42, -3.19, -0.17], "O122": [-3.68, -1.56, -0.46], "In28": [-3.88, 0.09, -1.9], "O74": [-3.75, 2.07, -1.11], "In48": [-3.51, -0.25, 2.76], "In33": [1.04, 3.2, -3.47], "O67": [-4.7, 0.26, 1.18], "In37": [3.32, -4.15, -0.28], "O80": [2.52, 5.09, -1.59], "O83": [1.96, -5.45, 1.37]}, "end, those over 0.1 Å from the start": {"H251": [-1.38, 0.2, 1.49], "O213": [0.3, -0.51, -0.66], "O125": [-1.98, 0.34, 0.75], "In27": [-1.59, -1.57, -0.3], "In19": [-0.7, 1.4, -0.98], "In45": [1.65, -1.27, 0.92], "O209": [-2.09, -0.28, -1.96], "O117": [1.12, 0.32, 2.31], "In39": [-0.12, 2.02, 2.43], "O101": [1.12, 2.54, -1.39], "In9": [1.05, -2.0, -2.2], "O58": [-0.82, 2.88, 0.6], "O71": [1.16, -2.96, -0.27], "O73": [3.29, -0.03, 0.52], "O97": [-1.48, -0.02, 3.2], "O211": [2.4, -0.44, -2.75], "In35": [3.43, 0.84, -1.43], "O122": [-3.73, -1.74, -0.24], "In28": [-3.98, 0.17, -1.28], "O74": [-4.08, 2.26, -1.09], "In48": [-3.49, -0.24, 2.4], "In33": [1.15, 3.2, -3.41], "O67": [-4.86, 0.32, 0.9], "In37": [3.2, -4.09, -0.33], "In51": [2.81, 4.22, 3.38], "O80": [2.54, 5.11, -1.61], "O83": [2.0, -5.17, 1.2], "O61": [3.49, 4.74, 5.54]}}, "other_routes_in_r²SCAN": ["Its top lies 0.23 eV over the given one's.", "Its top lies 0.19 eV over the given one's."], "run_times": ["r²SCAN relaxation in our DFT code (250 atoms): 114 s on 16 vCPUs (AMD EPYC).", "r²SCAN single point with a search for lower states in our DFT code, 4 runs (250 to 251 atoms): 162 to 176 s each on 32 vCPUs (AMD EPYC).", "sketches of the reaction's routes from a model of springs: 3 s on 2 vCPUs (AMD EPYC).", "searches for saddles and their ends with a learned potential, and not DFT (251 atoms): 29 s on one shared H100.", "r²SCAN single point in our DFT code, 3 runs (251 atoms): 58 to 81 s each on 16 vCPUs (AMD EPYC).", "r²SCAN relaxation of a reaction's end in our DFT code, 6 runs (251 atoms): 154 to 374 s each on 16 vCPUs (AMD EPYC).", "r²SCAN elastic band in our DFT code, 3 runs (251 atoms): 605 to 1,010 s each on 32 vCPUs (AMD EPYC).", "HSE06 relaxation in our DFT code (250 atoms): 29 s on one H200.", "HSE06 single point with a search for lower states in our DFT code, 4 runs (250 to 251 atoms): 55 to 62 s each on one H200.", "HSE06 relaxation of a reaction's end in our DFT code (251 atoms): 24 s on one H100.", "HSE06 relaxation of a reaction's end in our DFT code (251 atoms): 33 s on one H200.", "HSE06 elastic band in our DFT code (251 atoms): 138 s on one H100.", "HISS single point with a search for lower states in our DFT code, 3 runs (250 to 251 atoms): 77 to 97 s each on one H200.", "HISS single point with a search for lower states in our DFT code (251 atoms): 80 s on one H100.", "r²SCAN displacements of hydrogen in our DFT code, 3 runs (251 atoms): 218 to 241 s each on 16 vCPUs (AMD EPYC)."]}